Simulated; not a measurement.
{"formula": "Co8RhS8", "space_group": "Fm-3m", "property": "optical response and colour of a metal", "method": {"name": "r²SCAN", "program": "dft", "known_error": "In our tests on 21 metals, its reflectance near 633 nm missed the measured one by 4 percentage points in the median, but by 19 to 28 in copper, TiN and AuAl₂, and in an earlier test by 38 in VN."}, "notes": ["The spectrum is that of independent particles, without local fields or spin–orbit coupling. The free electrons' damping isn't calculated, but taken as 0.1 eV. The transitions between bands are smeared by 0.1 eV, and their lifetimes, which would smooth peaks and dips, are left out.", "A reflectance is a flat surface's at normal incidence, and the colour is that of its mirror reflection in daylight. They and ε are means over polarisations. The film is free-standing and has that mean ε, and the sunlight is AM1.5G. The sphere is far smaller than the wavelength, and a value for a range is a mean over photon energy.", "These are the figures of the magnetic order that is given, and can change much with that order. The plasma energy and colour can be far off if the moments are false. Its magnetic order, with its orbitals, has less symmetry than the structure, and so adds to any difference between polarisations. Domains, or warmth, would average that part out.", "The lowest plasmon is taken as the first energy at which ε₁ rises through zero with an ε₂ under 2, or under 5 if that zero is sharp. The strongest peak of energy loss can lie far higher.", "The remaining notes are on the crystal's structure and ground state.", "r²SCAN puts the magnetic metals Cr, Fe and Co too low in energy beside many of their compounds, so this crystal's energy above the hull may be too high."], "caution": "The crystal's structure or ground state is in some doubt; see the notes after the results.", "structure": {"cell": {"a": 9.83}, "sites": [["Co", "32f", 0.3739, 0.3739, 0.3739], ["Rh", "4a", 0, 0, 0], ["S", "8c", 0.25, 0.25, 0.25], ["S", "24e", 0.2438, 0, 0]], "relaxed_in": "r²SCAN", "starting_structure": "a calculated one from the Materials Project"}, "values": {"unscreened_plasma_energy_of_free_electrons_eV": 2.0, "lowest_plasmon_eV": 4.74, "interband_onset_eV": null, "width_of_clear_window_above_plasmon_eV": 0.0, "reflectance_percent": {"450 nm": 61, "550 nm": 58, "633 nm": 55, "650 nm": 54}, "permittivity_at_633_nm": {"ε1": 5.0, "ε2": 25}, "interband_ε2": {"0.5 eV": 53, "0.75 eV": 37, "1 eV": 37, "1.25 eV": 29, "1.5 eV": 23, "2 eV": 26, "3 eV": 10, "5 eV": 1.8}, "colour_CIELAB": {"L*": 81, "a*": -3, "b*": -2, "C*": 3}, "sunlight_absorbed_by_an_opaque_piece_percent": 44, "daylight_through_a_10_nm_film_percent": 17, "width_of_hyperbolic_range_eV": null, "absorption_of_a_small_sphere_in_water_um2_per_um3": {"400 to 700 nm": 15, "700 to 1350 nm": 4.5}, "mean_interband_ε2_from_800_to_2500_nm": 33}, "ground_state": {"method": "r²SCAN", "program": "dft", "energy_above_hull_meV_per_atom": 12, "magnetic_order": "antiferromagnetic", "kind_of_order_is_decided_in_this_method": false}, "notes_on_the_results": {"notes": ["The mean ε₁ first rises through zero at 0.21 eV, but with an ε₂ of 42 that is too damped to count as a plasmon. The lowest zero that is sharp, or has little loss, is the plasmon at 4.74 eV.", "Up to 8 eV, the mean ε₂ of the transitions between bands has local peaks of 56 at 0.5 eV and 7.4 at 5.9 eV. It is already over 1 at 0.3 eV, the lowest energy that is looked at, so no onset is given. It is over 1 at the plasmon, so no clear window, in which it would stay under 1, opens there.", "Between 0.5 and 5 eV, a small sphere of it in water absorbs with its most prominent peak at 4.48 eV, where its cross-section for each volume is 175 μm² per μm³ and ε is −2.6 + 2.4i. The sphere's plasmon needs ε₁ near −3.5 and a small ε₂.", "From 7.53 eV to 7.60 eV, ε₁ is negative for one polarisation and positive for another. But to count as hyperbolic it has to be larger in size than ε₂ in both, and no such range is 0.05 eV wide. Within that stretch it comes nearest at 7.56 eV, where ε is −0.12 + 5.0i along a and 0.10 + 4.8i along c.", "The order of its spins splits polarisations that the structure makes alike, so its contrast between polarisations and any hyperbolic range may owe something to that order, and aren't given as values.", "The remaining notes are on the crystal's structure and ground state.", "The magnetic order is undecided, since the lowest states are too close to rank with confidence. DFT often gives a metal weak moments that the real one lacks, so this one's may not be real."]}, "run_times": {"this_property": ["r²SCAN single point with independent-particle optics (17 atoms, 7×7×7 k-mesh, 119 empty bands, spin-polarised): 20 min on 16 vCPUs (AMD EPYC)."]}}